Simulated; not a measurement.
{"formula": "CsTiP2O7", "space_group": "P2_1/c", "property": "infrared spectrum", "method": {"name": "r²SCAN+U (U = 1.4 eV on Ti), from the harmonic vibrations at Γ and the Born charges, with those charges from Berry phases, and with the electronic permittivity in HSE06", "program": "dft", "known_error": "In our tests of r²SCAN on 200 measured infrared and Raman lines of 41 crystals, half of the frequencies were within 1.6% and nine in ten within 7%, soft ones worst, but no intensity was compared with a measurement; none of those tests was on a magnet."}, "notes": ["In our tests HSE06's electronic permittivity was 5% below the measured one in MnO, and 7 to 25% below PBEsol+U's in four oxides.", "By symmetry, the optical modes are 33Ag + 33Bg, seen in Raman spectra alone; and 32Au + 31Bu, seen in infrared spectra alone.", "Only a few kinds of bond are examined in naming a mode's motion, so it may also stretch others.", "The lines are at their harmonic, transverse frequencies. Stability away from Γ wasn't calculated. Intensities are areas, averaged over directions and for a mole of the formula as it's written. A relative one has the largest as 100, and is null where symmetry forbids the line. Brackets give the direction of the field that is absorbed. Only the main shares of the kinetic energy are given.", "The remaining notes are on the crystal's structure and ground state.", "r²SCAN+U can choose the wrong magnetic order, or give one to a crystal that really has none.", "A U can give moments to a compound with one d electron that really has none, as it does the metal SrVO₃, and VO₂, whose ions really pair."], "caution": "Some of these results are doubtful; see the notes after them.", "structure": {"cell": {"a": 7.774, "b": 10.297, "c": 8.375, "beta": 104.73}, "sites": [["Cs", "4e", 0.1976, 0.1982, 0.0455], ["Ti", "4e", 0.2393, 0.6016, 0.2586], ["P", "4e", 0.1316, 0.5955, 0.8311], ["P", "4e", 0.4267, 0.6293, 0.6822], ["O", "4e", 0.0057, 0.0016, 0.7654], ["O", "4e", 0.0912, 0.7337, 0.7685], ["O", "4e", 0.1573, 0.5852, 0.0157], ["O", "4e", 0.3194, 0.5539, 0.797], ["O", "4e", 0.3215, 0.6036, 0.5054], ["O", "4e", 0.3896, 0.0699, 0.7747], ["O", "4e", 0.4357, 0.7276, 0.2277]], "relaxed_in": "r²SCAN+U (U = 1.4 eV on Ti)", "starting_structure": "a measured one from the Crystallography Open Database"}, "values": {"infrared_active_lines": 63, "strongest_line_cm-1": 1112, "its_intensity_km_per_mol": 1597, "total_intensity_km_per_mol": 9811, "highest_polar_longitudinal_frequency_cm-1": 1243, "lines": [{"frequency_cm-1": 45, "symmetry": "Ag", "relative_intensity": null, "raman_active": true, "kinetic_energy": "Cs 99%"}, {"frequency_cm-1": 49, "symmetry": "Bu (⊥ b)", "relative_intensity": 0, "raman_active": false, "kinetic_energy": "Cs 89%"}, {"frequency_cm-1": 52, "symmetry": "Bg", "relative_intensity": null, "raman_active": true, "kinetic_energy": "Cs 94%"}, {"frequency_cm-1": 56, "symmetry": "Au (∥ b)", "relative_intensity": 0, "raman_active": false, "kinetic_energy": "Cs 86%"}, {"frequency_cm-1": 59, "symmetry": "Ag", "relative_intensity": null, "raman_active": true, "kinetic_energy": "Cs 81%"}, {"frequency_cm-1": 60, "symmetry": "Bg", "relative_intensity": null, "raman_active": true, "kinetic_energy": "Cs 77%, O 20%"}, {"frequency_cm-1": 70, "symmetry": "Ag", "relative_intensity": null, "raman_active": true, "kinetic_energy": "Cs 82%"}, {"frequency_cm-1": 71, "symmetry": "Au (∥ b)", "relative_intensity": 0, "raman_active": false, "kinetic_energy": "Cs 77%"}, {"frequency_cm-1": 72, "symmetry": "Bg", "relative_intensity": null, "raman_active": true, "kinetic_energy": "Cs 75%, O 20%"}, {"frequency_cm-1": 76, "symmetry": "Bu (⊥ b)", "relative_intensity": 1, "raman_active": false, "kinetic_energy": "Cs 71%, O 16%"}, {"frequency_cm-1": 81, "symmetry": "Bg", "relative_intensity": null, "raman_active": true, "kinetic_energy": "O 77%"}, {"frequency_cm-1": 84, "symmetry": "Au (∥ b)", "relative_intensity": 0, "raman_active": false, "kinetic_energy": "Cs 70%, O 22%"}, {"frequency_cm-1": 94, "symmetry": "Au (∥ b)", "relative_intensity": 0, "raman_active": false, "kinetic_energy": "O 58%, P 26%", "motion": "shifts P₂O₇ groups"}, {"frequency_cm-1": 96, "symmetry": "Ag", "relative_intensity": null, "raman_active": true, "kinetic_energy": "O 53%, Cs 24%"}, {"frequency_cm-1": 98, "symmetry": "Bg", "relative_intensity": null, "raman_active": true, "kinetic_energy": "O 47%, Cs 40%"}, {"frequency_cm-1": 104, "symmetry": "Bu (⊥ b)", "relative_intensity": 2, "raman_active": false, "kinetic_energy": "Cs 62%, O 19%"}, {"frequency_cm-1": 106, "symmetry": "Ag", "relative_intensity": null, "raman_active": true, "kinetic_energy": "O 60%, P 29%", "motion": "shifts P₂O₇ groups"}, {"frequency_cm-1": 108, "symmetry": "Au (∥ b)", "relative_intensity": 0, "raman_active": false, "kinetic_energy": "O 65%, Cs 16%"}, {"frequency_cm-1": 118, "symmetry": "Ag", "relative_intensity": null, "raman_active": true, "kinetic_energy": "O 60%, P 17%, Ti 17%"}, {"frequency_cm-1": 121, "symmetry": "Au (∥ b)", "relative_intensity": 0, "raman_active": false, "kinetic_energy": "O 64%, P 26%", "motion": "shifts P₂O₇ groups"}, {"frequency_cm-1": 126, "symmetry": "Bg", "relative_intensity": null, "raman_active": true, "kinetic_energy": "O 71%, P 23%", "motion": "shifts P₂O₇ groups"}, {"frequency_cm-1": 136, "symmetry": "Ag", "relative_intensity": null, "raman_active": true, "kinetic_energy": "O 74%, P 20%"}, {"frequency_cm-1": 152, "symmetry": "Bu (⊥ b)", "relative_intensity": 0, "raman_active": false, "kinetic_energy": "O 88%"}, {"frequency_cm-1": 153, "symmetry": "Bg", "relative_intensity": null, "raman_active": true, "kinetic_energy": "O 62%, P 17%, Ti 16%"}, {"frequency_cm-1": 155, "symmetry": "Bg", "relative_intensity": null, "raman_active": true, "kinetic_energy": "O 70%, P 22%"}, {"frequency_cm-1": 163, "symmetry": "Bu (⊥ b)", "relative_intensity": 0, "raman_active": false, "kinetic_energy": "O 89%", "motion": "bends P₂O₇ groups"}, {"frequency_cm-1": 167, "symmetry": "Au (∥ b)", "relative_intensity": 0, "raman_active": false, "kinetic_energy": "O 83%", "motion": "turns P₂O₇ groups"}, {"frequency_cm-1": 168, "symmetry": "Ag", "relative_intensity": null, "raman_active": true, "kinetic_energy": "O 76%, P 15%"}, {"frequency_cm-1": 172, "symmetry": "Bu (⊥ b)", "relative_intensity": 0, "raman_active": false, "kinetic_energy": "O 73%, P 24%"}, {"frequency_cm-1": 173, "symmetry": "Ag", "relative_intensity": null, "raman_active": true, "kinetic_energy": "O 92%", "motion": "turns P₂O₇ groups"}, {"frequency_cm-1": 183, "symmetry": "Bu (⊥ b)", "relative_intensity": 1, "raman_active": false, "kinetic_energy": "O 78%, P 16%", "motion": "turns P₂O₇ groups"}, {"frequency_cm-1": 188, "symmetry": "Bg", "relative_intensity": null, "raman_active": true, "kinetic_energy": "O 59%, P 27%"}, {"frequency_cm-1": 193, "symmetry": "Au (∥ b)", "relative_intensity": 0, "raman_active": false, "kinetic_energy": "O 85%", "motion": "bends P₂O₇ groups"}, {"frequency_cm-1": 196, "symmetry": "Bg", "relative_intensity": null, "raman_active": true, "kinetic_energy": "O 79%", "motion": "bends P₂O₇ groups"}, {"frequency_cm-1": 206, "symmetry": "Ag", "relative_intensity": null, "raman_active": true, "kinetic_energy": "O 70%, Ti 17%", "motion": "turns P₂O₇ groups"}, {"frequency_cm-1": 209, "symmetry": "Au (∥ b)", "relative_intensity": 0, "raman_active": false, "kinetic_energy": "O 85%", "motion": "bends P₂O₇ groups"}, {"frequency_cm-1": 215, "symmetry": "Bg", "relative_intensity": null, "raman_active": true, "kinetic_energy": "O 74%"}, {"frequency_cm-1": 220, "symmetry": "Bu (⊥ b)", "relative_intensity": 0, "raman_active": false, "kinetic_energy": "O 82%, P 17%", "motion": "turns P₂O₇ groups"}, {"frequency_cm-1": 229, "symmetry": "Ag", "relative_intensity": null, "raman_active": true, "kinetic_energy": "O 69%, Ti 22%", "motion": "bends P₂O₇ groups"}, {"frequency_cm-1": 234, "symmetry": "Au (∥ b)", "relative_intensity": 0, "raman_active": false, "kinetic_energy": "O 48%, Ti 46%"}, {"frequency_cm-1": 236, "symmetry": "Bu (⊥ b)", "relative_intensity": 1, "raman_active": false, "kinetic_energy": "O 87%"}, {"frequency_cm-1": 240, "symmetry": "Ag", "relative_intensity": null, "raman_active": true, "kinetic_energy": "O 66%, Ti 29%"}, {"frequency_cm-1": 248, "symmetry": "Au (∥ b)", "relative_intensity": 0, "raman_active": false, "kinetic_energy": "O 77%", "motion": "bends P₂O₇ groups"}, {"frequency_cm-1": 272, "symmetry": "Bu (⊥ b)", "relative_intensity": 3, "raman_active": false, "kinetic_energy": "O 72%, Ti 25%", "motion": "bends P₂O₇ groups"}, {"frequency_cm-1": 275, "symmetry": "Au (∥ b)", "relative_intensity": 5, "raman_active": false, "kinetic_energy": "O 64%, Ti 25%"}, {"frequency_cm-1": 279, "symmetry": "Ag", "relative_intensity": null, "raman_active": true, "kinetic_energy": "O 41%, Ti 37%, P 22%"}, {"frequency_cm-1": 286, "symmetry": "Bg", "relative_intensity": null, "raman_active": true, "kinetic_energy": "O 59%, Ti 37%"}, {"frequency_cm-1": 293, "symmetry": "Ag", "relative_intensity": null, "raman_active": true, "kinetic_energy": "Ti 55%, O 42%"}, {"frequency_cm-1": 295, "symmetry": "Bg", "relative_intensity": null, "raman_active": true, "kinetic_energy": "O 53%, Ti 40%"}, {"frequency_cm-1": 300, "symmetry": "Bu (⊥ b)", "relative_intensity": 15, "raman_active": false, "kinetic_energy": "Ti 62%, O 33%"}, {"frequency_cm-1": 302, "symmetry": "Bu (⊥ b)", "relative_intensity": 36, "raman_active": false, "kinetic_energy": "Ti 63%, O 31%"}, {"frequency_cm-1": 304, "symmetry": "Au (∥ b)", "relative_intensity": 0, "raman_active": false, "kinetic_energy": "O 47%, Ti 44%"}, {"frequency_cm-1": 309, "symmetry": "Bg", "relative_intensity": null, "raman_active": true, "kinetic_energy": "Ti 48%, O 44%"}, {"frequency_cm-1": 313, "symmetry": "Au (∥ b)", "relative_intensity": 0, "raman_active": false, "kinetic_energy": "O 86%", "motion": "bends P₂O₇ groups"}, {"frequency_cm-1": 315, "symmetry": "Bu (⊥ b)", "relative_intensity": 8, "raman_active": false, "kinetic_energy": "O 84%", "motion": "bends P₂O₇ groups"}, {"frequency_cm-1": 323, "symmetry": "Bu (⊥ b)", "relative_intensity": 7, "raman_active": false, "kinetic_energy": "O 84%", "motion": "bends P₂O₇ groups"}, {"frequency_cm-1": 326, "symmetry": "Au (∥ b)", "relative_intensity": 29, "raman_active": false, "kinetic_energy": "O 60%, Ti 39%", "motion": "stretches Ti–O"}, {"frequency_cm-1": 331, "symmetry": "Ag", "relative_intensity": null, "raman_active": true, "kinetic_energy": "O 66%, Ti 32%", "motion": "stretches Ti–O"}, {"frequency_cm-1": 332, "symmetry": "Bg", "relative_intensity": null, "raman_active": true, "kinetic_energy": "O 70%, Ti 28%", "motion": "bends P₂O₇ groups"}, {"frequency_cm-1": 335, "symmetry": "Bu (⊥ b)", "relative_intensity": 17, "raman_active": false, "kinetic_energy": "O 59%, Ti 37%", "motion": "stretches Ti–O"}, {"frequency_cm-1": 342, "symmetry": "Bg", "relative_intensity": null, "raman_active": true, "kinetic_energy": "O 66%, Ti 20%"}, {"frequency_cm-1": 347, "symmetry": "Ag", "relative_intensity": null, "raman_active": true, "kinetic_energy": "O 90%", "motion": "bends P₂O₇ groups"}, {"frequency_cm-1": 352, "symmetry": "Ag", "relative_intensity": null, "raman_active": true, "kinetic_energy": "O 76%", "motion": "bends P₂O₇ groups"}, {"frequency_cm-1": 357, "symmetry": "Bg", "relative_intensity": null, "raman_active": true, "kinetic_energy": "O 81%", "motion": "bends P₂O₇ groups"}, {"frequency_cm-1": 360, "symmetry": "Au (∥ b)", "relative_intensity": 8, "raman_active": false, "kinetic_energy": "O 84%", "motion": "bends P₂O₇ groups"}, {"frequency_cm-1": 373, "symmetry": "Au (∥ b)", "relative_intensity": 3, "raman_active": false, "kinetic_energy": "O 72%, Ti 23%", "motion": "bends P₂O₇ groups"}, {"frequency_cm-1": 383, "symmetry": "Bg", "relative_intensity": null, "raman_active": true, "kinetic_energy": "O 77%", "motion": "bends P₂O₇ groups"}, {"frequency_cm-1": 385, "symmetry": "Ag", "relative_intensity": null, "raman_active": true, "kinetic_energy": "O 79%", "motion": "bends P₂O₇ groups"}, {"frequency_cm-1": 387, "symmetry": "Bu (⊥ b)", "relative_intensity": 0, "raman_active": false, "kinetic_energy": "O 85%", "motion": "bends P₂O₇ groups"}, {"frequency_cm-1": 416, "symmetry": "Bu (⊥ b)", "relative_intensity": 3, "raman_active": false, "kinetic_energy": "O 92%", "motion": "bends P₂O₇ groups"}, {"frequency_cm-1": 420, "symmetry": "Ag", "relative_intensity": null, "raman_active": true, "kinetic_energy": "O 93%", "motion": "bends P₂O₇ groups"}, {"frequency_cm-1": 421, "symmetry": "Au (∥ b)", "relative_intensity": 0, "raman_active": false, "kinetic_energy": "O 91%", "motion": "bends P₂O₇ groups"}, {"frequency_cm-1": 422, "symmetry": "Bg", "relative_intensity": null, "raman_active": true, "kinetic_energy": "O 94%", "motion": "bends P₂O₇ groups"}, {"frequency_cm-1": 465, "symmetry": "Bg", "relative_intensity": null, "raman_active": true, "kinetic_energy": "O 83%, P 16%", "motion": "bends P₂O₇ groups"}, {"frequency_cm-1": 465, "symmetry": "Bu (⊥ b)", "relative_intensity": 1, "raman_active": false, "kinetic_energy": "O 77%, P 20%", "motion": "bends P₂O₇ groups"}, {"frequency_cm-1": 471, "symmetry": "Au (∥ b)", "relative_intensity": 0, "raman_active": false, "kinetic_energy": "O 78%, P 16%", "motion": "bends P₂O₇ groups"}, {"frequency_cm-1": 471, "symmetry": "Ag", "relative_intensity": null, "raman_active": true, "kinetic_energy": "O 80%, P 15%", "motion": "bends P₂O₇ groups"}, {"frequency_cm-1": 485, "symmetry": "Au (∥ b)", "relative_intensity": 0, "raman_active": false, "kinetic_energy": "O 69%, P 29%", "motion": "bends P₂O₇ groups"}, {"frequency_cm-1": 489, "symmetry": "Bu (⊥ b)", "relative_intensity": 3, "raman_active": false, "kinetic_energy": "O 68%, P 27%", "motion": "bends P₂O₇ groups"}, {"frequency_cm-1": 505, "symmetry": "Ag", "relative_intensity": null, "raman_active": true, "kinetic_energy": "O 74%, P 24%", "motion": "bends P₂O₇ groups"}, {"frequency_cm-1": 514, "symmetry": "Bg", "relative_intensity": null, "raman_active": true, "kinetic_energy": "O 72%, P 22%", "motion": "bends P₂O₇ groups"}, {"frequency_cm-1": 541, "symmetry": "Bu (⊥ b)", "relative_intensity": 34, "raman_active": false, "kinetic_energy": "O 57%, P 37%", "motion": "bends P₂O₇ groups"}, {"frequency_cm-1": 546, "symmetry": "Bg", "relative_intensity": null, "raman_active": true, "kinetic_energy": "O 59%, P 37%", "motion": "bends P₂O₇ groups"}, {"frequency_cm-1": 548, "symmetry": "Au (∥ b)", "relative_intensity": 0, "raman_active": false, "kinetic_energy": "O 57%, P 36%", "motion": "bends P₂O₇ groups"}, {"frequency_cm-1": 548, "symmetry": "Ag", "relative_intensity": null, "raman_active": true, "kinetic_energy": "O 55%, P 36%", "motion": "bends P₂O₇ groups"}, {"frequency_cm-1": 570, "symmetry": "Ag", "relative_intensity": null, "raman_active": true, "kinetic_energy": "O 70%, P 28%", "motion": "bends P₂O₇ groups"}, {"frequency_cm-1": 572, "symmetry": "Au (∥ b)", "relative_intensity": 0, "raman_active": false, "kinetic_energy": "O 62%, P 36%", "motion": "bends P₂O₇ groups"}, {"frequency_cm-1": 576, "symmetry": "Bu (⊥ b)", "relative_intensity": 5, "raman_active": false, "kinetic_energy": "O 71%, P 27%", "motion": "bends P₂O₇ groups"}, {"frequency_cm-1": 577, "symmetry": "Bg", "relative_intensity": null, "raman_active": true, "kinetic_energy": "O 67%, P 28%", "motion": "bends P₂O₇ groups"}, {"frequency_cm-1": 578, "symmetry": "Bu (⊥ b)", "relative_intensity": 1, "raman_active": false, "kinetic_energy": "O 68%, P 27%", "motion": "bends P₂O₇ groups"}, {"frequency_cm-1": 579, "symmetry": "Au (∥ b)", "relative_intensity": 1, "raman_active": false, "kinetic_energy": "O 75%, P 22%", "motion": "bends P₂O₇ groups"}, {"frequency_cm-1": 580, "symmetry": "Bg", "relative_intensity": null, "raman_active": true, "kinetic_energy": "O 77%, P 22%", "motion": "bends P₂O₇ groups"}, {"frequency_cm-1": 587, "symmetry": "Ag", "relative_intensity": null, "raman_active": true, "kinetic_energy": "O 75%, P 21%", "motion": "bends P₂O₇ groups"}, {"frequency_cm-1": 625, "symmetry": "Bu (⊥ b)", "relative_intensity": 2, "raman_active": false, "kinetic_energy": "O 73%, P 23%", "motion": "bends P₂O₇ groups"}, {"frequency_cm-1": 627, "symmetry": "Au (∥ b)", "relative_intensity": 0, "raman_active": false, "kinetic_energy": "O 70%, P 25%", "motion": "bends P₂O₇ groups"}, {"frequency_cm-1": 630, "symmetry": "Ag", "relative_intensity": null, "raman_active": true, "kinetic_energy": "O 70%, P 24%", "motion": "bends P₂O₇ groups"}, {"frequency_cm-1": 631, "symmetry": "Bg", "relative_intensity": null, "raman_active": true, "kinetic_energy": "O 72%, P 22%", "motion": "bends P₂O₇ groups"}, {"frequency_cm-1": 743, "symmetry": "Au (∥ b)", "relative_intensity": 6, "raman_active": false, "kinetic_energy": "P 51%, O 49%", "motion": "stretches P–O symmetrically"}, {"frequency_cm-1": 749, "symmetry": "Ag", "relative_intensity": null, "raman_active": true, "kinetic_energy": "P 52%, O 48%", "motion": "stretches P–O symmetrically"}, {"frequency_cm-1": 755, "symmetry": "Bg", "relative_intensity": null, "raman_active": true, "kinetic_energy": "P 50%, O 49%", "motion": "stretches P–O symmetrically"}, {"frequency_cm-1": 756, "symmetry": "Bu (⊥ b)", "relative_intensity": 2, "raman_active": false, "kinetic_energy": "O 49%, P 49%", "motion": "stretches P–O symmetrically"}, {"frequency_cm-1": 900, "symmetry": "Bu (⊥ b)", "relative_intensity": 80, "raman_active": false, "kinetic_energy": "O 79%, P 21%", "motion": "stretches P–O antisymmetrically"}, {"frequency_cm-1": 902, "symmetry": "Bg", "relative_intensity": null, "raman_active": true, "kinetic_energy": "O 78%, P 22%", "motion": "stretches P–O antisymmetrically"}, {"frequency_cm-1": 902, "symmetry": "Au (∥ b)", "relative_intensity": 0, "raman_active": false, "kinetic_energy": "O 79%, P 21%", "motion": "stretches P–O antisymmetrically"}, {"frequency_cm-1": 904, "symmetry": "Ag", "relative_intensity": null, "raman_active": true, "kinetic_energy": "O 78%, P 22%", "motion": "stretches P–O antisymmetrically"}, {"frequency_cm-1": 1026, "symmetry": "Au (∥ b)", "relative_intensity": 0, "raman_active": false, "kinetic_energy": "O 97%", "motion": "stretches P–O"}, {"frequency_cm-1": 1026, "symmetry": "Bu (⊥ b)", "relative_intensity": 3, "raman_active": false, "kinetic_energy": "O 98%", "motion": "stretches P–O"}, {"frequency_cm-1": 1027, "symmetry": "Ag", "relative_intensity": null, "raman_active": true, "kinetic_energy": "O 97%", "motion": "stretches P–O"}, {"frequency_cm-1": 1028, "symmetry": "Bg", "relative_intensity": null, "raman_active": true, "kinetic_energy": "O 98%", "motion": "stretches P–O"}, {"frequency_cm-1": 1063, "symmetry": "Au (∥ b)", "relative_intensity": 30, "raman_active": false, "kinetic_energy": "O 78%, P 22%", "motion": "stretches P–O"}, {"frequency_cm-1": 1064, "symmetry": "Bu (⊥ b)", "relative_intensity": 15, "raman_active": false, "kinetic_energy": "O 74%, P 26%", "motion": "stretches P–O"}, {"frequency_cm-1": 1065, "symmetry": "Ag", "relative_intensity": null, "raman_active": true, "kinetic_energy": "O 63%, P 37%", "motion": "stretches P–O antisymmetrically"}, {"frequency_cm-1": 1073, "symmetry": "Bg", "relative_intensity": null, "raman_active": true, "kinetic_energy": "O 78%, P 22%", "motion": "stretches P–O"}, {"frequency_cm-1": 1081, "symmetry": "Bu (⊥ b)", "relative_intensity": 52, "raman_active": false, "kinetic_energy": "O 59%, P 41%", "motion": "stretches P–O antisymmetrically"}, {"frequency_cm-1": 1084, "symmetry": "Ag", "relative_intensity": null, "raman_active": true, "kinetic_energy": "O 62%, P 38%", "motion": "stretches P–O antisymmetrically"}, {"frequency_cm-1": 1086, "symmetry": "Bg", "relative_intensity": null, "raman_active": true, "kinetic_energy": "O 60%, P 40%", "motion": "stretches P–O antisymmetrically"}, {"frequency_cm-1": 1087, "symmetry": "Au (∥ b)", "relative_intensity": 8, "raman_active": false, "kinetic_energy": "O 61%, P 39%", "motion": "stretches P–O antisymmetrically"}, {"frequency_cm-1": 1100, "symmetry": "Bu (⊥ b)", "relative_intensity": 34, "raman_active": false, "kinetic_energy": "O 66%, P 33%", "motion": "stretches P–O antisymmetrically"}, {"frequency_cm-1": 1100, "symmetry": "Au (∥ b)", "relative_intensity": 68, "raman_active": false, "kinetic_energy": "O 59%, P 40%", "motion": "stretches P–O antisymmetrically"}, {"frequency_cm-1": 1100, "symmetry": "Ag", "relative_intensity": null, "raman_active": true, "kinetic_energy": "O 68%, P 32%", "motion": "stretches P–O"}, {"frequency_cm-1": 1100, "symmetry": "Bg", "relative_intensity": null, "raman_active": true, "kinetic_energy": "O 61%, P 39%", "motion": "stretches P–O antisymmetrically"}, {"frequency_cm-1": 1108, "symmetry": "Ag", "relative_intensity": null, "raman_active": true, "kinetic_energy": "O 57%, P 42%", "motion": "stretches P–O antisymmetrically"}, {"frequency_cm-1": 1112, "symmetry": "Bu (⊥ b)", "relative_intensity": 100, "raman_active": false, "kinetic_energy": "O 58%, P 42%", "motion": "stretches P–O antisymmetrically"}, {"frequency_cm-1": 1117, "symmetry": "Bg", "relative_intensity": null, "raman_active": true, "kinetic_energy": "O 57%, P 42%", "motion": "stretches P–O antisymmetrically"}, {"frequency_cm-1": 1117, "symmetry": "Au (∥ b)", "relative_intensity": 17, "raman_active": false, "kinetic_energy": "O 58%, P 42%", "motion": "stretches P–O antisymmetrically"}, {"frequency_cm-1": 1120, "symmetry": "Ag", "relative_intensity": null, "raman_active": true, "kinetic_energy": "O 65%, P 34%", "motion": "stretches P–O"}, {"frequency_cm-1": 1220, "symmetry": "Au (∥ b)", "relative_intensity": 0, "raman_active": false, "kinetic_energy": "O 64%, P 36%", "motion": "stretches P–O antisymmetrically"}, {"frequency_cm-1": 1221, "symmetry": "Bg", "relative_intensity": null, "raman_active": true, "kinetic_energy": "O 60%, P 39%", "motion": "stretches P–O antisymmetrically"}, {"frequency_cm-1": 1229, "symmetry": "Bu (⊥ b)", "relative_intensity": 5, "raman_active": false, "kinetic_energy": "O 61%, P 39%", "motion": "stretches P–O antisymmetrically"}]}, "ground_state": {"method": "r²SCAN+U", "program": "dft", "energy_above_hull_meV_per_atom": 0, "magnetic_order": "ferromagnetic", "kind_of_order_is_decided_in_this_method": false}, "notes_on_the_results": {"notes": ["The second strongest line, at 900 cm⁻¹, is 80% as strong as the strongest, so a small error could make them change places.", "The Born charges, as means over directions and each element's atoms, are 1.37 for Cs, 4.10 for Ti, 3.86 for P and −1.89 for O. A line's dipole needn't follow from the mean Born charges, since their principal values run from 3.36 to 4.91 for Ti and from −3.90 to −1.01 for O.", "The remaining notes are on the crystal's structure and ground state.", "The magnetic order is undecided, since the lowest states are too close to rank with confidence.", "The gap depends on the order: in r²SCAN+U and on the same k-points, another state, with opposed spins and no net moment, has a gap that is 0.09 eV wider."]}, "run_times": {"this_property": ["r²SCAN+U finite-difference Γ-point phonons with their ground state (44 atoms, 24 k-points, spin-polarised): 3.2 h on 16 vCPUs (Intel Xeon).", "r²SCAN+U single point with Berry-phase polarisation, 67 runs (44 atoms, 48 k-points, spin-polarised): 47 s to 4.0 min each on 16 vCPUs, summing to 2.5 h.", "HSE06 single point (44 atoms, 8 k-points, spin-polarised): 13 min on 16 vCPUs (Intel Xeon).", "HSE06 DFPT permittivity and Born charges with their ground state (44 atoms, 8 k-points, further k-points of its own for the field's response, spin-polarised): 17 min on 32 vCPUs (Intel Xeon).", "Together these used 103 vCPU-hours."]}}